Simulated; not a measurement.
{"formula": "Si5O(PO4)6", "space_group": "R-3", "property": "Seebeck coefficient against doping and temperature", "of": {"carriers": "holes"}, "method": {"name": "Boltzmann equation at a constant relaxation time, on r²SCAN's bands with spin–orbit coupling", "program": "The DFT code and BoltzTraP2 26.3.1", "known_error": "In our only tests with gaps over 1 eV in r²SCAN, on three oxides and TiCoSb, whose gaps reach 2.2 eV, it fell short of all 14 measured coefficients, typically by a third. Our checks add no k-points between the lines that a note describes, so a value can occasionally be off by several times what they show, above all where many bands cross near an edge, as in a supercell."}, "notes": ["Each mass is that of one parabolic band with as many holes and the same conductivity or Seebeck coefficient.", "The values without an axis are for grains of all orientations side by side.", "While one sign of carrier conducts, the coefficient depends on how the relaxation time changes with energy, and not on its length. The second set of values has scattering in proportion to the density of states, which in doped crystals missed measurements by more, nearly always falling short, and sometimes had the wrong sign.", "Doping only moves the Fermi level in the static crystal's bands, which is crude at 10²¹ per cm³. Phonon drag and polarons are left out, and whether the crystal can be so doped or so heated isn't calculated.", "The remaining notes are on the crystal's structure and ground state.", "The gap in r²SCAN is typically 20 to 30% too narrow, by our tests."], "caution": "Some of these results are doubtful; see the notes after them.", "values": {"net_doping_per_cm3": [1e+18, 1e+19, 1e+20, 1e+21], "seebeck_coefficient_microvolt_per_K": {"300 K": [741, 543, 345, 148], "600 K": [786, 588, 389, 188], "900 K": [809, 610, 412, 211]}, "seebeck_coefficient_with_scattering_by_density_of_states_microvolt_per_K": {"300 K": [707, 509, 315, 148], "600 K": [798, 600, 402, 208], "900 K": [819, 621, 422, 222]}, "seebeck_coefficient_by_axis_microvolt_per_K": {"a": {"300 K": [754, 556, 358, 163], "600 K": [800, 602, 403, 202], "900 K": [818, 619, 420, 219]}, "c": {"300 K": [724, 525, 327, 128], "600 K": [762, 564, 365, 162], "900 K": [791, 593, 394, 194]}}, "conductivity_over_relaxation_time_1e18_per_ohm_m_s": {"300 K": [0.0041, 0.041, 0.4, 3.6], "600 K": [0.0028, 0.028, 0.28, 2.6], "900 K": [0.0022, 0.022, 0.22, 2.0]}, "conductivity_over_relaxation_time_by_axis_1e18_per_ohm_m_s": {"a": {"300 K": [0.0035, 0.035, 0.34, 3.2], "600 K": [0.0027, 0.027, 0.27, 2.5], "900 K": [0.0022, 0.022, 0.22, 2.1]}, "c": {"300 K": [0.0053, 0.053, 0.52, 4.3], "600 K": [0.0031, 0.031, 0.3, 2.6], "900 K": [0.0022, 0.022, 0.21, 1.9]}}, "fermi_level_below_the_valence_band_top_eV": {"300 K": [-0.16, -0.1, -0.04, 0.03], "600 K": [-0.38, -0.26, -0.14, -0.01], "900 K": [-0.61, -0.43, -0.25, -0.06]}, "conductivity_mass_in_electron_masses": {"300 K": [6.9, 6.9, 7.0, 7.9], "600 K": [10, 10, 10, 11], "900 K": [13, 13, 13, 14]}, "seebeck_mass_in_electron_masses": {"300 K": [6.8, 6.8, 6.7, 6.0], "600 K": [4.8, 4.8, 4.8, 4.3], "900 K": [3.8, 3.8, 3.8, 3.5]}, "highest_power_factor_over_relaxation_time_1e10_W_per_m_K2_s": {"300 K": 8.4, "600 K": 9.1, "900 K": 9.0}, "doping_at_that_power_factor_per_cm3": {"300 K": 6e+20, "600 K": 9e+20, "900 K": 1e+21}, "seebeck_coefficient_at_that_power_factor_microvolt_per_K": {"300 K": 188, "600 K": 195, "900 K": 211}, "gap_of_these_bands_eV": 6.69}, "structure": {"cell": {"a": 7.868, "c": 24.196}, "sites": [["Si", "3a", 0, 0, 0], ["Si", "6c", 0, 0, 0.1799], ["Si", "6c", 0, 0, 0.4342], ["P", "18f", 0.0191, 0.2856, 0.9075], ["O", "3b", 0, 0, 0.5], ["O", "18f", 0.0206, 0.8188, 0.4101], ["O", "18f", 0.0647, 0.2092, 0.9593], ["O", "18f", 0.0804, 0.8742, 0.7783], ["O", "18f", 0.0828, 0.87, 0.1374]], "relaxed_in": "r²SCAN", "starting_structure": "a calculated one from the Materials Project"}, "ground_state": {"method": "r²SCAN", "program": "dft", "energy_above_hull_meV_per_atom": 0, "magnetic_order": "none"}, "notes_on_the_results": {"notes": ["The holes are so heavy that they may hop rather than move in bands, which the calculation assumes.", "The bands have a gap of 6.69 eV, against a gap of 6.69 eV without spin–orbit coupling.", "Within 0.3 eV of their top, the valence bands have maxima at Γ (one valley, shared by 2 bands).", "The sums count the calculated bands' states within 1.2 eV of the band edges, with BoltzTraP2's limit on the Fermi function's argument (fd._FD_XMAX) set to 60. For the second set, our script finds the mean squared velocity at each energy in bins of 0.005 meV, on up to eight randomly shifted k-meshes.", "BoltzTraP2 interpolated the bands from 233 k-points that symmetry leaves distinct, and misses further points near the edges by about 2 meV. The crystal's lattice planes lie up to 8.1 Å apart, so each k-point near a band edge was put on a line of 16 across the zone, at right angles to those planes. As a check, the sums were repeated with lines of half as many, and with a Fourier series that is smoother from one line to the next, each time with other random shifts. That changes the given tables of Seebeck coefficients and conductivities by 2% or less, with a coefficient's size taken as at least 86 μV/K and at most 500.", "The highest power factor is sought among the dopings of 10¹⁷ to 10²¹ per cm³ that give the coefficient the carriers' own sign, and leave the Fermi level within 0.5 eV of the gap. At 900 K it is still rising at one of those limits."]}, "run_times": {"this_property": ["r²SCAN+SOC single point with band energies, 3 runs (36 atoms, 25 k-points): from 22 s (bands at 19 k-points) to 45 s (bands at 52 k-points) on 16 vCPUs (AMD EPYC), summing to 89 s.", "r²SCAN+SOC single point with band energies (36 atoms, 25 k-points, bands at 173 k-points): 2.8 min on 16 vCPUs (Intel Xeon).", "BoltzTraP2, band interpolation and Boltzmann transport, 3 runs (36 atoms, 15 bands): from 17 s (233 irreducible k-points) to 21 s (169 irreducible k-points) on 4 vCPUs (Intel Xeon), summing to 57 s.", "BoltzTraP2, band interpolation and search for valleys (36 atoms, 15 bands, 66 irreducible k-points): 2 s on 4 vCPUs (Intel Xeon).", "Together these used 73 vCPU-minutes."]}}